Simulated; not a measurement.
{"formula": "Cr2RhPuO8", "space_group": "Cmmm", "property": "effective masses", "method": {"name": "r²SCAN+U without spin–orbit coupling or phonons, as the bare bands' conductivity masses, averaged over each edge's carriers at 300 K", "program": "The DFT code and BoltzTraP2 26.3.1", "known_error": "Our tests don't cover masses that fail their checks, or that are from a gap under 0.1 eV."}, "notes": ["Carrier masses, by BoltzTraP2 on the DFT code's bands in r²SCAN+U without spin–orbit coupling, whose gap is 0.10 eV. They are averaged over the carriers in all of a band edge's valleys at 300 K, with one relaxation time. Below, k is in the reciprocal axes of the conventional cell. The figures in these notes are only a guide, and aren't given as values.", "These masses can depend strongly on the U, and with the same U two codes differed by a quarter in one of our tests. Real carriers in such a crystal may hop as small polarons, which are left out.", "In reality an actinide's 5f bands are much changed by spin–orbit coupling and by correlation, which are left out, so the figures for any edge that is made of them are only a rough guide.", "The remaining notes are on the crystal's structure and ground state.", "A partly filled 5f shell has several states in r²SCAN, and a calculation can end in one that is up to 0.1 eV per atom above the lowest, with another gap and another ranking of the magnetic orders.", "r²SCAN puts the filled 5f levels of plutonium too high and the empty ones too low, so the real gap may be much wider than r²SCAN's, as it was by 1.5 to 2 eV in our tests of three dioxides.", "The magnetic orders were compared without spin–orbit coupling, which is strong on Rh, and can change which is lowest.", "r²SCAN+U can choose the wrong magnetic order, or give one to a crystal that really has none."], "caution": "Some of these results are doubtful; see the notes after them.", "values": {"electron_mass_mₑ": null, "hole_mass_mₑ": null}, "structure": {"cell": {"a": 6.498, "b": 6.624, "c": 6.112}, "sites": [["Cr", "4k", 0, 0, 0.2408], ["Rh", "2b", 0.5, 0, 0], ["Pu", "2c", 0.5, 0, 0.5], ["O", "4g", 0.1957, 0, 0], ["O", "4h", 0.1834, 0, 0.5], ["O", "8n", 0, 0.2955, 0.2418]], "relaxed_in": "r²SCAN+U (U = 1 eV on Cr)", "starting_structure": "a calculated one from the Alexandria database"}, "ground_state": {"method": "r²SCAN+U", "program": "dft", "energy_above_hull_meV_per_atom": 62, "magnetic_order": "ferrimagnetic"}, "notes_on_the_results": {"notes": ["Electrons, whose edge lies at the zone-boundary point k = (0.5, 0.5, 0.5): 3.45 mₑ along a, 3.87 along c and 6.94 along b, with a harmonic mean of 4.34. Their density-of-states mass, that of one band with both spins which would hold as many carriers as all their valleys do, is 6.82 mₑ. At the edge's own wavevector, the next band of its spin lies 0.22 eV higher. Among the states within 0.1 eV of the edge, that vertical distance falls to about 0.09 eV. The other spin's edge lies about 0.68 eV higher.", "Holes, whose edge lies at the zone-boundary point k = (0.5, 0.5, 0.5): 1.58 mₑ along a, 1.64 along b and 3.18 along c, with a harmonic mean of 1.93. Their density-of-states mass, that of one band with both spins which would hold as many carriers as all their valleys do, is 2.29 mₑ. At the edge's own wavevector, the next band of its spin lies 0.58 eV lower. Among the states within 0.1 eV of the edge, that vertical distance falls to about 0.35 eV. The other spin's edge lies about 0.67 eV lower.", "With a gap under 0.1 eV the masses are unsure, since a slight error in the levels could close it, or change a light mass greatly.", "The remaining notes are on the crystal's structure and ground state.", "The ground state's moments on plutonium are the spins alone, without the orbital moments that spin–orbit coupling brings. The real moments on plutonium, and their order, may be quite different, or they may vanish."]}, "run_times": {"this_property": ["r²SCAN+U single point with band energies, 5 runs (12 atoms, 640 k-points, spin-polarised): from 40 s (bands at 283 k-points) to 78 s (bands at 320 k-points) on 16 vCPUs, summing to 4.9 min.", "BoltzTraP2, band interpolation and Boltzmann transport (12 atoms, 5 bands, 596 irreducible k-points): 10 s on 4 vCPUs (AMD EPYC).", "Together these used 80 vCPU-minutes."]}}